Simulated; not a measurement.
{"formula": "Zr3PdAl3Si2", "space_group": "P-62m", "property": "plasma frequency and Fermi velocity", "method": {"name": "r²SCAN", "program": "The DFT code and BoltzTraP2 26.3.1", "known_error": "In our tests on 28 metals, its plasma frequencies missed the measured ones by 13% in the median and were mostly too high, most of all in the magnets Fe and FeSn, at 1.7 and 2.6 times the measured."}, "notes": ["BoltzTraP2 interpolated the bands from 312 irreducible k-points. The sums over the Fermi surface are at 300 K, without spin–orbit coupling. The plasma frequency is Drude's, unscreened. All electrons are taken to have one mean free path λ, which isn't calculated. Correlations that make electrons heavier are left out.", "These are the figures of the magnetic order that is given, and can change much with that order."], "caution": "The crystal's structure or ground state is in some doubt; see the notes after the results.", "values": {"plasma_frequency_eV": 2.89, "rms_fermi_velocity_1e5_m_per_s": 3.1, "resistivity_times_mean_free_path_1e-16_ohm_m2": 21.9, "lowest_plasma_frequency_eV": 2.56, "highest_plasma_frequency_eV": 3.03, "resistivity_times_mean_free_path_along_best_axis_1e-16_ohm_m2": 21.4, "resistivity_times_mean_free_path_along_worst_axis_1e-16_ohm_m2": 23.1, "spin_polarisation_of_current_percent": 11}, "structure": {"cell": {"a": 6.715, "c": 3.909}, "sites": [["Zr", "3f", 0.4213, 0, 0], ["Pd", "1a", 0, 0, 0], ["Al", "3g", 0.7541, 0, 0.5], ["Si", "2d", "1/3", "2/3", 0.5]], "relaxed_in": "r²SCAN", "starting_structure": "a calculated one from the Alexandria database"}, "ground_state": {"method": "r²SCAN", "program": "dft", "energy_above_hull_meV_per_atom": 76, "magnetic_order": "ferromagnetic", "kind_of_order_is_decided_in_this_method": false}, "notes_on_the_results": {"notes": ["The plasma frequency is 3.03 eV in the ab plane and 2.56 along c, with a root mean square of 2.89.", "The resistivity times λ is 21.4 × 10⁻¹⁶ Ω m² in the ab plane and 23.1 along c, with a harmonic mean of 21.9.", "The mean plasma frequency is 2.15 eV for the majority spin and 1.92 eV for the minority spin, which add in squares. In these sums the two spins have 0.23 and 0.33 states per eV and atom, with root-mean-square velocities of 3.58 and 2.71 × 10⁵ m/s. With one relaxation time, the current's spin polarisation is 11%, in favour of the majority spin.", "The remaining notes are on the crystal's structure and ground state.", "The magnetic order is undecided, since the lowest states are too close to rank with confidence. DFT often gives a metal weak moments that the real one lacks, so this one's may not be real."]}, "run_times": {"this_property": ["r²SCAN single point with band energies, 5 runs (9 atoms, 832 k-points, spin-polarised): from 16 s (bands at 56 k-points) to 34 s (bands at 320 k-points) on 16 vCPUs (AMD EPYC), summing to 1.9 min.", "BoltzTraP2, band interpolation and Boltzmann transport, 3 runs (9 atoms, 10 bands): from 6 s (56 irreducible k-points) to 7 s (312 irreducible k-points) on 4 vCPUs (AMD EPYC), summing to 19 s.", "Together these used 31 vCPU-minutes."]}}